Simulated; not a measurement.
{"formula": "Ni4PdCu4", "space_group": "I4/mmm", "property": "relaxed structure and formation energy", "method": {"name": "r²SCAN", "program": "dft", "known_error": "On magnetic metals in our tests, it missed measured formation enthalpies by 0.08 eV per atom and volumes by 2% on average. Its competing phases and elements may have used any of our builds. Put on one zero, their energies agreed within 0.13 meV per atom in nine of ten, but about one magnetic run in fifty ended in another state."}, "notes": ["A learned potential took the relaxation's first steps, and DFT finished it. No distortion of lower symmetry was looked for, except any that an order of spins or orbitals brings, so the crystal may be unstable against one.", "The hull is built from a list of measured and predicted phases of these elements, in the same method. Most of those were relaxed by a learned potential and then loosely by DFT, which in a few left the potential's cell as it was.", "In our tests the cohesive energies of 22 transition metals missed by 0.4 eV per atom on average, and a compound carries its elements' errors in proportion.", "The states at the Fermi level are averaged over about 0.1 eV.", "The formation energy is relative to ferromagnetic fcc Ni, fcc Pd (ferromagnetic in r²SCAN, unlike the real metal; the moments lower that metal by about 10 meV per Pd atom) and fcc Cu.", "Our list of phases has no other structure of this formula, so none was compared.", "r²SCAN can give a metal moments that are too large, or that the real one lacks, and can choose the wrong order."], "caution": "Some of these results are doubtful; see the notes after them.", "structure": {"cell": {"a": 7.579, "c": 3.587}, "sites": [["Ni", "8i", 0.3437, 0, 0], ["Pd", "2a", 0, 0, 0], ["Cu", "8h", 0.3286, 0.3286, 0]], "relaxed_in": "r²SCAN", "before_relaxation": {"source": "a calculated one from the Alexandria database", "space_group": "I4/mmm", "cell": {"a": 7.689, "c": 3.609}, "sites": [["Ni", "8i", 0.3426, 0, 0], ["Pd", "2a", 0, 0, 0], ["Cu", "8h", 0.3285, 0.3285, 0]]}}, "values": {"formation_energy_eV_per_atom": 0.033, "energy_above_hull_meV_per_atom": 78, "cohesive_energy_eV_per_atom": 4.22, "band_gap_eV": 0.0, "states_at_fermi_level_per_eV_per_atom": 0.73, "unenhanced_sommerfeld_coefficient_mJ_per_K2_per_mol_of_atoms": 1.72, "density_g_per_cm3": 9.6, "volume_Å3_per_atom": 11.45, "magnetic_order": "antiferromagnetic", "kind_of_order_is_decided_in_this_method": false, "net_moment_μB_per_formula_unit": 0.0, "dimensions_of_bonding": 3, "is_polar": false, "nearest_neighbours_Å": {"Ni–Ni": 2.37, "Cu–Cu": 2.46, "Pd–Cu": 2.57}, "neighbours": {"Ni": "5 Ni (1 at 2.37 and 4 at 2.45 Å), 6 Cu (2 at 2.49 and 4 at 2.57 Å) and 1 Pd at 2.61 Å [cuboctahedron]", "Pd": "8 Cu at 2.57 Å and 4 Ni at 2.61 Å [cuboctahedron]", "Cu": "4 Cu (2 at 2.46 and 2 at 2.60 Å), 6 Ni (2 at 2.49 and 4 at 2.57 Å) and 2 Pd at 2.57 Å [cuboctahedron]"}, "shortest_distances_of_other_pairs_Å": {"Pd–Pd": 3.59}, "lowest_mixture_of_other_formulas": [{"formula": "PdCu3", "space_group": "P4/mmm", "share_of_atoms": 0.444, "formation_energy_eV_per_atom": -0.102, "structure_is_from": "the Materials Project"}, {"formula": "Ni", "share_of_atoms": 0.444}, {"formula": "Cu", "share_of_atoms": 0.111}], "energy_above_that_mixture_meV_per_atom": 78}, "notes_on_the_results": {"notes": ["The magnetic order is undecided, since the lowest states are too close to rank with confidence."]}, "run_times": {"relaxation_and_ground_state": ["The learned potential PET-OMat, first guess at the structure, which DFT may not use (9 atoms): 10 s on 4 vCPUs (AMD EPYC).", "r²SCAN single point, 8 runs: from 11 s (9 atoms, 320 k-points, light settings) to 84 s (9 atoms, 1,029 k-points, spin-polarised) on 4 vCPUs (Intel Xeon), summing to 4.4 min.", "r²SCAN single point, 9 runs (spin-polarised): from 19 s (9 atoms, 1,296 k-points) to 99 s (36 atoms, 192 k-points, light settings) on 16 vCPUs, summing to 6.2 min.", "r²SCAN relaxation, 2 runs (spin-polarised): 12 s (9 atoms, 375 k-points, 5 steps) and 3.3 min (18 atoms, 648 k-points, 6 steps) on 16 vCPUs (Intel Xeon).", "r²SCAN single point, 3 runs (spin-polarised, light settings): from 3.4 min (18 atoms, 160 k-points) to 8.8 min (9 atoms, 320 k-points) on 4 vCPUs (Intel Xeon), summing to 16 min.", "r²SCAN single point, 2 runs (18 atoms, spin-polarised, light settings): 48 s (160 k-points) and 83 s (180 k-points) on 16 vCPUs.", "r²SCAN single point with band energies (18 atoms, 648 k-points, bands at 206 k-points, spin-polarised): 2.0 min on 16 vCPUs (Intel Xeon).", "Together these used 5.0 vCPU-hours."]}}